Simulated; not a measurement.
{"formula": "Na2TlSbS4", "space_group": "P-42_1c", "property": "electric field gradients and quadrupole couplings", "method": {"name": "r²SCAN+rVV10", "program": "dft", "known_error": "In our tests on 74 crystals, 83 quadrupole couplings of various elements lay typically 10% from the measured ones, and within 25% four times in five, though small ones can be far off."}, "notes": ["The gradients are for atoms at rest. Vzz is the tensor's principal value of largest size. A coupling is the size of eQVzz/h, for the isotope's tabulated quadrupole moment Q (Stone, IAEA, INDC(NDS)-0833, 2021).", "Spin–orbit coupling is left out, which can move the gradients at and beside Tl and Sb. In our tests it moved some heavy elements' by next to nothing, and Bi's in Bi₂Se₃ by over half.", "We haven't compared a gradient at Tl with measurement, so the known error doesn't cover it.", "The remaining notes are on the crystal's structure and ground state.", "The gap in r²SCAN+rVV10 is typically 20 to 30% too narrow, by our tests."], "values": {"sites": {"Na": {"Vzz_1e21_V_per_m2": -0.64, "asymmetry": 0.06, "isotope": "23Na", "quadrupole_coupling_size_MHz": 1.61, "highest_NQR_line_MHz": 0.807}, "Tl": {"Vzz_1e21_V_per_m2": -2.34, "asymmetry": 0.0}, "Sb": {"Vzz_1e21_V_per_m2": 1.1, "asymmetry": 0.0, "Vzz_axis": "along c", "isotope": "121Sb", "quadrupole_coupling_size_MHz": 14.4, "highest_NQR_line_MHz": 4.31}, "S": {"Vzz_1e21_V_per_m2": 18.9, "asymmetry": 0.17, "isotope": "33S", "quadrupole_coupling_size_MHz": 31.7, "highest_NQR_line_MHz": 15.9}}}, "structure": {"cell": {"a": 7.041, "c": 7.886}, "sites": [["Na", "4d", 0, 0.5, 0.104], ["Tl", "2a", 0, 0, 0], ["Sb", "2b", 0, 0, 0.5], ["S", "8e", 0.1682, 0.226, 0.3411]], "relaxed_in": "r²SCAN+rVV10", "starting_structure": "a calculated one, made by putting other elements into a structure from the Materials Project or the Crystallography Open Database and relaxing it with the learned potential PET-OMat"}, "ground_state": {"method": "r²SCAN+rVV10", "program": "dft", "energy_above_hull_meV_per_atom": 0, "magnetic_order": "none"}, "notes_on_the_results": {"notes": ["By Löwdin's projections, Sb's p orbital along the axis of Vzz holds 0.83 electrons, and the two across it 0.83 each on average. These counts move charge from anions to cations, so they compare only between sites with like neighbours, and to about 0.03 electron. In our tests an imbalance of under 0.2 electron followed the gradient poorly."]}, "run_times": {"this_property": ["r²SCAN+rVV10 single point with electric field gradients (16 atoms, 96 k-points): 34 s on 4 vCPUs (Intel Xeon).", "r²SCAN+rVV10 single point (16 atoms, 96 k-points): 48 s on 4 vCPUs (Intel Xeon).", "Together these used 5.5 vCPU-minutes."]}}